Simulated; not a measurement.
{"formula": "Sr3CeTi4O12", "space_group": "Pm", "property": "electric field gradients and quadrupole couplings", "method": {"name": "r²SCAN+U (U = 1 eV on Ce and 1.4 eV on Ti)", "program": "dft", "known_error": "In our tests on 74 crystals, none a known magnet or with a U, 83 quadrupole couplings lay typically 10% from the measured ones, but small ones can be far off, and in four salts with nearly degenerate d orbitals Fe's Mössbauer splittings were mostly 1.6 to 3 times too large."}, "notes": ["Spin–orbit coupling is left out, which can move the gradients at and beside Ce. In our tests it moved some heavy elements' by next to nothing, and Bi's in Bi₂Se₃ by over half.", "The gradients are those of the magnetic state, whose order, uneven filling of the orbitals or slight distortion can give a site a gradient or an asymmetry that the structure's symmetry forbids.", "The remaining notes are on the crystal's structure and ground state.", "r²SCAN+U can choose the wrong magnetic order, or give one to a crystal that really has none."], "caution": "Some of these results are doubtful; see the notes after them.", "structure": {"cell": {"a": 5.538, "b": 7.794, "c": 5.551, "beta": 89.47}, "sites": [["Sr", "1a", 0, 0, 0], ["Sr", "1a", 0.4993, 0, 0.4951], ["Sr", "1b", 0.5072, 0.5, 0.5024], ["Ce", "1b", 0.0129, 0.5, 0.0038], ["Ti", "2c", 0.0039, 0.2491, 0.4997], ["Ti", "2c", 0.5036, 0.2493, 0.0012], ["O", "1a", -0.0195, 0, 0.5384], ["O", "1a", 0.5266, 0, 0.9598], ["O", "1b", 0.0262, 0.5, 0.4489], ["O", "1b", 0.4704, 0.5, 0.0397], ["O", "2c", 0.2455, 0.222, 0.2424], ["O", "2c", 0.2568, 0.2648, 0.7469], ["O", "2c", 0.7483, 0.2461, 0.2555], ["O", "2c", 0.767, 0.2895, 0.7637]], "relaxed_in": "r²SCAN+U (U = 1 eV on Ce and 1.4 eV on Ti)", "starting_structure": "a guess, made by putting other elements into another crystal's structure, and relaxing or resizing it with learned potentials"}, "values": {"sites": null}, "ground_state": {"method": "r²SCAN+U", "program": "dft", "energy_above_hull_meV_per_atom": 0, "magnetic_order": "ferrimagnetic"}, "notes_on_the_results": {"notes": ["The gradients are for atoms at rest. Vzz is the tensor's principal value of largest size, in 10²¹ V/m², and η its asymmetry. C_Q is the size of eQVzz/h, for ⁴⁹Ti, which has spin 7/2 and Q = +247 mb (Stone, IAEA, INDC(NDS)-0833, 2021). A site's number counts its element's sites in the structure's order. None is given as a value, since a gradient at Ti didn't settle.", "The gradient at Ti1 didn't settle, since its Vzz of about +0.56 changes by 0.23 on a coarser mesh of k-points.", "The gradient at Ti2 didn't settle, since its Vzz of about +0.45 changes by 0.23 on a coarser mesh of k-points.", "Vzz at other sites: Sr1 −3.75, Sr2 −2.22, Sr3 −1.91, Ce −9.42, O1 +1.24 (with η = 0.81, so of unsure sign), O2 +1.26, O3 −1.40, O4 −1.89, O5 −1.49, O6 −1.37, O7 −1.19, O8 −1.25. Vzz at Ce is unsure, since the f shell may be partly filled, and this calculation can't be relied on for which of its orbitals are filled.", "At another element's site that isn't called unsure, a coarser mesh of k-points may change the gradient by up to a quarter, or by 0.04 × 10²¹ V/m² where it is small.", "The remaining notes are on the crystal's structure and ground state.", "The electrons with a U may settle in several states, and this is the lowest that a search found in this cell. An order of f orbitals can distort a crystal far more here than it really does.", "The ground state's Fermi level lies about 0.5 eV above a gap of about 0.9 eV, with 1 electron between them for every 20 atoms.", "The crystal comes out as a metal with its U, which suits insulators: a U favours moments, and an order of charges or orbitals that would open a gap can be missed."]}, "run_times": {"this_property": ["r²SCAN+U single point with electric field gradients, 2 runs (20 atoms, spin-polarised): 2.9 min (392 k-points) and 3.2 min (768 k-points) on 16 vCPUs."]}}